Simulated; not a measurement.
{"formula": "Cu2Cr3SbS8", "space_group": "R-3m", "property": "altermagnetism and spin splitting", "method": {"name": "r²SCAN", "program": "dft", "known_error": "Its classing of a given order agreed with a second analysis for all 137 antiferromagnets in our tests, so it is as sure as the calculated order and structure."}, "notes": ["The values leave out spin–orbit coupling.", "The remaining notes are on the crystal's structure and ground state.", "r²SCAN can give a metal moments that are too large, or that the real one lacks, and can choose the wrong order."], "caution": "The crystal's structure or ground state is in some doubt; see the notes after the results.", "structure": {"cell": {"a": 7.051, "c": 17.534}, "sites": [["Cu", "6c", 0, 0, 0.3702], ["Cr", "9d", 0.5, 0, 0.5], ["Sb", "3a", 0, 0, 0], ["S", "6c", 0, 0, 0.2406], ["S", "18h", 0.162, 0.838, 0.0898]], "relaxed_in": "r²SCAN", "starting_structure": "a calculated one from the Materials Project"}, "values": {"is_altermagnet": false, "largest_spin_moment_within_a_sphere_μB": 2.73}, "ground_state": {"method": "r²SCAN", "program": "dft", "energy_above_hull_meV_per_atom": 0, "magnetic_order": "antiferromagnetic"}, "notes_on_the_results": {"notes": ["In the calculated order, spins are parallel out to 6.11 Å, and opposed in all of the Cr–Cr pairs at 6.19 Å and in none at 7.05 Å. The real crystal's pattern can be another.", "It isn't an altermagnet, since a translation takes one spin's atoms to the other's, which makes the two spins' bands the same at every k-point. None of the orders that were searched is one.", "The remaining notes are on the crystal's structure and ground state.", "The ground state's bands, in r²SCAN, touch or overlap only slightly, and that functional can close a real gap."]}}